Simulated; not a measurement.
{"formula": "HfZr3O8", "space_group": "P1", "property": "point defect", "of": {"defect": "Zr vacancy", "site": ["Zr", "1a", 0.0015, 0.4996, 0.5627]}, "method": {"name": "r²SCAN supercell at one k-point, searched from several starting structures in PBEsol, corrected for its size, and set against HSE06's band edges, with the energies of the states that are stable or nearly so from a larger supercell of 192 atoms", "program": "VASP 6.6.1, with our DFT code for the band edges and the permittivity, and pydefect 0.10.1 for the correction", "known_error": "This sort of defect wasn't checked systematically, but donors' levels deeper than 0.1 eV were 0.4 eV from measured ones on average, and anion vacancies' 0.6 eV; formation energies were 0.5 eV off for Schottky and Frenkel pairs, nearly all in halides, and a like calculation of neutral oxygen vacancies was 0.8 eV off; those tests had no larger supercell."}, "notes": ["The remaining notes are on the crystal's structure and ground state.", "The gap in r²SCAN is typically 20 to 30% too narrow, by our tests."], "caution": "Some of these results are doubtful; see the notes after them.", "values": {"host_band_gap_eV": 5.54, "stable_charges": null, "transition_levels": [{"charges": "+2/+1", "above_valence_band_eV": null, "below_conduction_band_eV": null}, {"charges": "+1/0", "above_valence_band_eV": 0.88, "below_conduction_band_eV": 4.66}, {"charges": "0/-1", "above_valence_band_eV": 1.51, "below_conduction_band_eV": 4.03}, {"charges": "-1/-2", "above_valence_band_eV": 1.72, "below_conduction_band_eV": 3.82}, {"charges": "-2/-4", "above_valence_band_eV": 1.78, "below_conduction_band_eV": 3.76}], "formation_energy_with_fermi_level_at_valence_band_top_eV": {"+2": null, "+1": 5.75, "0": 6.63, "-1": 8.14, "-2": 9.86, "-4": 13.42}, "formation_energy_with_fermi_level_in_mid_gap_eV": 2.34, "growth_for_these_energies": {"favours_the_defect": "most", "chemical_potentials_from_elements_at_0_K_eV": {"Zr": -9.03}, "in_equilibrium_with": ["the phases into which the crystal would decompose, in its place", "O₂ gas at 1000 K and 1 bar", "solid ZrO₂ from the Materials Project"]}, "opposite_growth": {"chemical_potentials_from_elements_at_0_K_eV": {"Zr": -0.4}, "in_equilibrium_with": ["the phases into which the crystal would decompose, in its place", "solid ZrO₂ from the Materials Project", "solid ZrO (structure by analogy)"], "adds_to_formation_energy_eV": 8.63}, "unpaired_electrons": {"+2": 0, "+1": 1, "0": 0, "-1": 1, "-2": 0, "-4": 0}}, "structure": {"cell": {"a": 5.062, "b": 5.088, "c": 5.276, "alpha": 89.92, "beta": 89.98, "gamma": 89.85}, "sites": [["Hf", "1a", 0, 0, 0], ["Zr", "1a", 0.0015, 0.4996, 0.5627], ["Zr", "1a", 0.534, 0.9992, 0.501], ["Zr", "1a", 0.5339, 0.4999, 0.0624], ["O", "1a", 0.1996, 0.8585, 0.6688], ["O", "1a", 0.2, 0.3551, 0.8999], ["O", "1a", 0.3337, 0.8597, 0.1672], ["O", "1a", 0.3392, 0.361, 0.4006], ["O", "1a", 0.732, 0.7508, 0.8025], ["O", "1a", 0.7329, 0.2495, 0.7626], ["O", "1a", 0.8059, 0.7519, 0.3005], ["O", "1a", 0.807, 0.2502, 0.261]], "relaxed_in": "r²SCAN", "starting_structure": "an ordered model of a disordered alloy, made by putting other elements into a structure from the Materials Project or the Crystallography Open Database and relaxing it with the learned potential PET-OMat"}, "ground_state": {"method": "r²SCAN", "program": "our DFT code", "energy_above_hull_meV_per_atom": 18, "magnetic_order": "none"}, "notes_on_the_results": {"notes": ["Charges from +4 to −4 were calculated, in a supercell of 96 atoms whose images lie 10.6 Å apart. There, at one mean-value k-point, away from Γ, VASP relaxed 274 defect structures with PBEsol, and then, with r²SCAN, the best at each charge that the defect held. A relaxation stops, often at its first step in the second functional, once it is predicted to gain under 4 meV more in the first or 8 meV in the second, and that gain is counted. One that runs out of steps may have up to 50 meV left. The size correction (after Kumagai and Oba) uses a static permittivity of 21 to 27 by axis. Each of three sites of Zr had its own search through the charges. The numbers here are for the site Zr1, on which the defect costs least in r²SCAN, to within 0.1 eV, in mid-gap.", "Aligned by the mean electrostatic potential, HSE06's valence-band top lies 0.73 eV below r²SCAN's, and its conduction-band bottom 0.39 eV above r²SCAN's, whose gap is 4.42 eV with the supercell's settings. These values leave out spin–orbit coupling, which hardly changes the ground state's gap. Unless it is said below, a deep level stays put while those edges move, so its depth changes by that edge's shift.", "With r²SCAN, VASP also relaxed the states that are stable or nearly so in a larger supercell, of 192 atoms whose images lie 14.3 Å apart, and corrected them likewise. That changed their energies by +0.38 eV at +4, +0.26 eV at +3, +0.11 eV at +2, +0.03 eV at +1, +0.01 eV at 0, +0.03 eV at −1, +0.04 eV at −2, +0.03 eV at −3, 0.00 eV at −3 with the hole trapped and +0.08 eV at −4. The results include those changes, while the structures, the relaxation that follows a capture and any other state's energy are the first cell's. Counting from the valence-band top, the first cell alone gave (+4/+3) at 0.20 eV; (+3/0) at 0.93 eV; (0/−1) at 1.49 eV; (−1/−2) at 1.70 eV; (−2/−4) at 1.76 eV. Not all of that is settled. A still larger cell might move (+4/+3) and (+3/+1) by up to as much again, either way.", "The level (−2/−4) takes more than one electron at once, but there the charge −3 lies 0.03 eV higher with its hole self-trapped (and its self-interaction taken out), so near that a negative U isn't shown.", "At a charge of −4, its 7 nearest O (at first 2.04 to 2.26 Å away) move by 0.1 to 0.4 Å outwards. At a charge of −2, one O atom nearby moves 1.0 Å, and then has 1 O at 1.50 Å, while one other O atom moves 0.7 Å away from the site. At a charge of −1, with one unpaired electron and 88% of the atoms' spin on two O, one O atom nearby moves 1.1 Å, and then has 1 O at 1.36 Å, while one other O atom moves 0.7 Å away from the site. At a charge of 0, one O atom nearby moves 2.1 Å, into the empty site, and then has 2 O at 1.47 Å. At a charge of +1, with one unpaired electron and 80% of the atoms' spin on three O, one O atom nearby moves 2.3 Å, into the empty site, and then has 2 O at 1.45 Å.", "At a charge of +2 it or the atoms near it can rearrange, but the best such structure that was found misses being stable by 0.19 eV where it comes nearest: one O atom nearby moves 2.6 Å, into the empty site, and then has 2 O at 1.36 to 1.40 Å.", "These energies put the crystal 18 meV per atom above its competing phases of other formulas, which is within the functional's error, so it is taken as level with them, which narrows the chemical potentials' range or fixes them.", "The following capture's numbers are only for information, and aren't settled, since one of its two states is never stable. At a charge of −3 the defect can capture an electron from the conduction-band bottom, which frees 3.79 eV. The atoms then move, by 2.7 amu^½ Å in mass-weighted distance, and give 1.49 eV to phonons, so the emission peaks at 2.30 eV. Of that relaxation, 0.37 eV is the correction for the cell's size, mostly for the ions' polarisation beyond it. The motion and its forces are only those within the cell. By the forces that set off that motion, the phonons' mean energy is 57 meV, and so the Huang–Rhys factor is 26. That makes the band 0.68 eV wide at half its height in the cold, and 0.76 eV at 300 K. The two states' parabolas cross 0.89 eV up, which is the classical barrier to capture without light. Any error in HSE06's gap passes into these energies. This capture is at the level (−3/−4), 1.75 eV above the valence-band top and 3.79 eV below the conduction-band bottom. That isn't among the levels above, since the state at a charge of −3 misses being stable by 0.03 eV where it comes nearest. In that state the hole traps itself. 67% of its orbital is on one O, with 16% on another O nearby. The first O's 2 bonds to Zr, of 1.96 to 1.99 Å, lengthen by between 0.13 and 0.17 Å. The O moves 0.24 Å relative to those neighbours.", "At a charge of +4 at least one starting structure didn't settle, or rearranged the whole cell, and is left out. At a charge of −2 or above, the vacancy's holes can bond the anions around it in many ways. So further starting structures brought those anions together, or moved one towards the empty site. The most promising new structures, if any, were also relaxed in r²SCAN, and count where it finds them clearly lower. A still lower one isn't ruled out.", "The levels on the other sites are only for information, and are from r²SCAN's energies in the first supercell, counted from HSE06's valence-band top. On Zr2 it costs as much in mid-gap, and has (+4/+1) at 0.73 eV; (+1/0) at 1.11 eV; (0/−1) at 1.38 eV; (−1/−2) at 1.73 eV; (−2/−4) at 1.81 eV. On Zr3 it costs 0.07 eV more in mid-gap, and has (+2/+1) at 0.49 eV; (+1/0) at 1.21 eV; (0/−1) at 1.48 eV; (−1/−2) at 1.71 eV; (−2/−4) at 1.81 eV. Another site is within 0.1 eV of the cheapest somewhere in the gap, and its donor level may differ from the reported site's by over 0.25 eV, so the real crystal may have both sites' levels.", "At a charge of +3, but for the move of the valence-band top to HSE06's, holes are bound hardly more deeply than in the perfect crystal, if at all, and may lie on the host. So that charge isn't counted. The closed shell at a charge of +2 came out unstable beside a stable open one, from whose structure it wasn't started. So a lower form or spin of it may have been missed, and its energy and levels aren't settled. Whether a charge more positive than +2 is stable isn't known, since that turns on an energy that this method can't give.", "These numbers aren't settled, and are only for information. The charges that came out stable are +4, +3, +1, 0, −1, −2 and −4. With the Fermi level at the valence-band top, the formation energy came out at 4.00 eV at a charge of +4, 4.08 eV at +3 and 5.11 eV at +2. Counted from the valence-band top, the runs put the level (+4/+3) at 0.08 eV and the level (+3/+1) at 0.83 eV.", "With the Fermi level at the valence-band top, the formation energy is 11.67 eV at a charge of −3. By these runs that charge is never stable.", "O₂ is taken as no richer than at 1000 K and 1 bar, and all else is at 0 K. With the Fermi level less than 2.18 eV below the conduction-band bottom its energy is below zero, so it would form until it had pushed the Fermi level back.", "The size correction reaches 2.3 eV in the first supercell, so the energy at a charge of −4 is less sure. The charge −1 is stable by only 0.10 eV, which is within this method's error, so it may not be stable at all. Only the nearest neighbours are listed, so longer bonds may be left out. An element's sites are numbered in the order in which the structure lists them. HSE06 often makes so wide a gap too narrow, by a few tenths of an eV or, in the widest, by over 2 eV, so levels may lie further from one edge or both than is given, and one just inside the true gap may be missed. The edges' error also passes into the formation energies of charged states, and of those with a shallow or localised carrier."]}, "run_times": {"this_property": ["Our DFT code, r²SCAN single point (12 atoms, 72 k-points): 7 s on 4 vCPUs (AMD EPYC 9R45).", "Our DFT code, HSE06 single point with band energies (12 atoms, 36 k-points, bands at 8 k-points): 76 s on 16 vCPUs (AMD EPYC).", "Our DFT code, r²SCAN single point with band energies (12 atoms, 128 k-points, bands at 4 k-points): 14 s on 4 vCPUs (Intel Xeon 6975P-C).", "Our DFT code, r²SCAN DFPT Γ-point phonons, permittivity and Born charges with their ground state (12 atoms, 72 k-points, further k-points of its own for the field's response): 3.4 min on 4 vCPUs (Intel Xeon Platinum 8259CL).", "pydefect, finite-size charge corrections, 282 runs: 2 to 4 s each on 4 vCPUs, summing to 13 min.", "Its runs, timed or not, include those on the perfect crystal, and any on an element, but not those behind its hull of competing phases."]}}